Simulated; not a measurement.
{"formula": "C4H13GaN2", "space_group": "P-1", "property": "Bader charges", "method": {"name": "r²SCAN+rVV10, with Bader's analysis of the density", "program": "our DFT code", "known_error": "In our tests on over 100 crystals, our DFT code's and VASP's mean charges of an element differed by 0.01 e in the median, and by about 0.3 e at most, in perchlorates, where our DFT code's match a calculation with all the electrons."}, "notes": ["Sites are numbered by element in the order of the structure's list, and are given only where an element's atoms differ by 0.05 e or more.", "A Bader charge is not an oxidation state: in a salt it's usually smaller, and in an alloy it also counts how the atoms share the space.", "Our own script averages the atoms' charges, and gives any maximum of the density on a bond between two like atoms of a non-metal or metalloid to those atoms.", "The remaining notes are on the crystal's structure and ground state.", "Another structure of this formula may hold other molecules, as an isomer does, and then isn't a form of the same compound.", "In a crystal of molecules, the gap in r²SCAN+rVV10 was typically 35 to 45% narrower than by G₀W₀ in our tests."], "values": {"mean_charges_e": {"N": -0.83, "H": 0.04, "Ga": 1.44, "C": -0.06}, "charges_of_unlike_sites_e": {"N1": -0.72, "N2": -0.94, "H1": 0.03, "H2": 0.0, "H3": 0.0, "H4": 0.02, "H5": 0.05, "H6": 0.05, "H7": 0.35, "H8": 0.01, "H9": -0.01, "H10": 0.01, "H11": 0.0, "H12": -0.01, "H13": -0.01, "C1": -0.45, "C2": 0.32, "C3": -0.44, "C4": 0.32}, "mean_basin_volumes_Å3": {"N": 11.1, "H": 7.1, "Ga": 12.1, "C": 11.2}}, "structure": {"cell": {"a": 6.48, "b": 7.774, "c": 8.055, "alpha": 113.5, "beta": 95.97, "gamma": 105.91}, "sites": [["N", "2i", 0.1262, 0.0295, 0.3298], ["N", "2i", 0.1514, 0.0366, 0.1568], ["H", "2i", 0.099, 0.7292, 0.2356], ["H", "2i", 0.1544, 0.6466, 0.6287], ["H", "2i", 0.2005, 0.4924, 0.9993], ["H", "2i", 0.1966, 0.3384, 0.4746], ["H", "2i", 0.1939, 0.8791, 0.4802], ["H", "2i", 0.2393, 0.2186, 0.6152], ["H", "2i", 0.3177, 0.0811, 0.1616], ["H", "2i", 0.3293, 0.695, 0.8374], ["H", "2i", 0.3176, 0.895, 0.7864], ["H", "2i", 0.3364, 0.3169, 0.9559], ["H", "2i", 0.3753, 0.4983, 0.1857], ["H", "2i", 0.3761, 0.9003, 0.3318], ["H", "2i", 0.4335, 0.2651, 0.4822], ["Ga", "2i", 0.0115, 0.2089, 0.0871], ["C", "2i", 0.2195, 0.7506, 0.7766], ["C", "2i", 0.2037, 0.8761, 0.3447], ["C", "2i", 0.2528, 0.3988, 0.0534], ["C", "2i", 0.2566, 0.2236, 0.4838]], "relaxed_in": "r²SCAN+rVV10", "starting_structure": "a measured one from the Crystallography Open Database"}, "ground_state": {"method": "r²SCAN+rVV10", "program": "our DFT code", "energy_above_hull_meV_per_atom": 174, "magnetic_order": "none"}, "notes_on_the_results": {"notes": ["The remaining notes are on the crystal's structure and ground state.", "Its volume ends 10% smaller than in the measured structure from which it began. The calculation leaves out thermal and zero-point expansion.", "Another structure of this formula, one from the Materials Project in space group P-1 too but with its atoms arranged differently, lies 15 meV per atom below the crystal."]}, "run_times": {"this_property": ["Our DFT code, r²SCAN+rVV10 single point with Bader charges (40 atoms, 140 k-points): 20 s on 16 vCPUs (AMD EPYC)."]}}